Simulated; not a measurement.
{"formula": "Cu2ZnGeS4", "space_group": "Pmn2_1", "property": "phonon spectrum", "method": {"name": "harmonic phonons by finite displacements in r²SCAN", "program": "The DFT code for the forces and phonopy 4.13 for the interpolation, with our own scripts for the force constants and sums", "known_error": "In our tests of r²SCAN on insulators without moments, the highest optical frequency at Γ, without any longitudinal shift, was typically 1.3% from the measured one (91 crystals) and the entropy at 298 K 1.2% (62), with nine in ten within about 6 and 4%, but one soft polar mode was 30% too low."}, "notes": ["The force constants are from frozen waves at 8 distinct wavevectors, on a superlattice that is at least 12 Å across.", "The LO–TO splitting is from Born charges and ε∞ found by perturbation theory with r²SCAN.", "The optical frequencies at Γ are without the shift of the longitudinal modes.", "The sums over the modes are given whether or not the crystal survives to each temperature, and leave out anharmonicity and thermal expansion.", "An instability between the calculated wavevectors could be missed, as could a weak one to a uniform strain.", "The Debye temperature is that of a Debye spectrum with the same mean frequency, and can lie far from the usual one, which rests on the sound waves.", "The dispersion's lines are in the reciprocal axes of the conventional cell, and run from Γ up to the wave that doubles the primitive cell. A point with * is interpolated, which is least sure for the lowest branches, and can make a real mode imaginary. At ζ = 0 the longitudinal modes have their shift for that direction.", "Wavevectors q are in the reciprocal axes of the conventional cell.", "The remaining notes are on the crystal's structure and ground state.", "A real form can lie above another if it is made at high pressure or temperature. DFT can also misrank two forms, as r²SCAN puts rutile above anatase, and hcp Co above bcc.", "r²SCAN puts Cu's and Ag's filled d levels too high, so such a compound's gap is typically 0.6 to 1.1 eV too narrow, and can close."], "caution": "The crystal's structure or ground state is in some doubt; see the notes after the results.", "values": {"has_imaginary_modes": false, "highest_frequency_cm-1": 400, "optical_frequencies_at_gamma_cm-1": [63, 70, 74, 81, 87, 87, 91, 93, 101, 103, 113, 113, 114, 119, 144, 153, 163, 165, 171, 175, 183, 245, 250, 263, 270, 274, 276, 281, 287, 288, 291, 306, 308, 309, 310, 315, 319, 339, 348, 359, 362, 373, 376, 377, 385], "highest_longitudinal_frequency_at_gamma_cm-1": 397, "frequencies_at_zone_boundary_cm-1": {"q = (0, 1/2, 0)": [52, 56, 58, 68, 70, 70, 77, 82, 84, 88, 99, 104, 108, 109, 110, 117, 119, 128, 154, 162, 170, 174, 178, 179, 247, 253, 266, 267, 271, 276, 278, 289, 293, 294, 303, 305, 307, 310, 310, 314, 343, 344, 360, 362, 373, 379, 382, 400], "q = (0, 0, 1/2)": [55, 55, 60, 60, 78, 78, 83, 83, 83, 83, 96, 96, 102, 102, 108, 108, 138, 138, 168, 168, 171, 171, 176, 176, 248, 248, 271, 271, 276, 276, 284, 284, 299, 299, 305, 305, 309, 309, 310, 310, 345, 345, 360, 360, 377, 377, 384, 384], "q = (1/2, 0, 0)": [56, 56, 59, 59, 84, 84, 90, 90, 92, 92, 103, 103, 112, 112, 116, 116, 123, 123, 154, 154, 163, 163, 178, 178, 263, 263, 272, 272, 276, 276, 282, 282, 288, 288, 298, 298, 312, 312, 317, 317, 337, 337, 367, 367, 376, 376, 387, 387], "q = (1/2, 1/2, 0)": [69, 69, 73, 73, 74, 74, 81, 81, 95, 95, 103, 103, 113, 113, 120, 120, 132, 132, 149, 149, 164, 164, 178, 178, 262, 262, 267, 267, 282, 282, 286, 286, 289, 289, 294, 294, 308, 308, 310, 310, 336, 336, 370, 370, 375, 375, 389, 389], "q = (0, 1/2, 1/2)": [69, 69, 78, 78, 80, 80, 82, 82, 86, 86, 94, 94, 96, 96, 100, 100, 144, 144, 165, 165, 171, 171, 179, 179, 251, 251, 270, 270, 278, 278, 280, 280, 295, 295, 302, 302, 308, 308, 315, 315, 345, 345, 361, 361, 376, 376, 387, 387], "q = (1/2, 0, 1/2)": [74, 74, 78, 78, 82, 82, 82, 82, 85, 85, 99, 99, 108, 108, 112, 112, 145, 145, 154, 154, 170, 170, 174, 174, 266, 266, 272, 272, 278, 278, 286, 286, 288, 288, 301, 301, 307, 307, 311, 311, 338, 338, 366, 366, 376, 376, 386, 386], "q = (1/2, 1/2, 1/2)": [76, 76, 81, 81, 82, 82, 86, 86, 87, 87, 98, 98, 106, 106, 107, 107, 151, 151, 163, 163, 167, 167, 172, 172, 267, 267, 274, 274, 279, 279, 284, 284, 291, 291, 299, 299, 299, 299, 308, 308, 337, 337, 370, 370, 379, 379, 382, 382]}, "dispersion_cm-1": {"(ζ, 0, 0)": {"ζ = 0": [0, 0, 0, 63, 70, 74, 83, 87, 88, 91, 93, 101, 103, 113, 113, 114, 119, 144, 153, 163, 165, 173, 175, 183, 245, 256, 263, 270, 273, 278, 281, 287, 291, 295, 306, 309, 310, 311, 315, 319, 339, 348, 362, 373, 376, 377, 378, 385], "ζ = 1/4*": [29, 30, 58, 73, 77, 78, 80, 88, 91, 91, 95, 102, 106, 111, 112, 115, 119, 141, 151, 162, 164, 168, 176, 181, 252, 263, 265, 272, 275, 276, 280, 286, 291, 292, 302, 305, 310, 311, 316, 318, 337, 343, 365, 369, 375, 376, 384, 386], "ζ = 1/2": [56, 56, 59, 59, 84, 84, 90, 90, 92, 92, 103, 103, 112, 112, 116, 116, 123, 123, 154, 154, 163, 163, 178, 178, 263, 263, 272, 272, 276, 276, 282, 282, 288, 288, 298, 298, 312, 312, 317, 317, 337, 337, 367, 367, 376, 376, 387, 387]}, "(0, ζ, 0)": {"ζ = 0": [0, 0, 0, 63, 70, 74, 81, 87, 87, 91, 93, 101, 103, 113, 113, 114, 119, 144, 154, 163, 165, 171, 175, 183, 245, 250, 263, 270, 274, 276, 281, 287, 288, 295, 306, 308, 310, 311, 319, 322, 339, 349, 359, 362, 373, 376, 377, 397], "ζ = 1/4*": [32, 33, 63, 66, 71, 80, 82, 82, 83, 86, 90, 99, 101, 108, 112, 117, 118, 141, 154, 164, 167, 173, 176, 181, 246, 251, 264, 268, 275, 276, 276, 287, 292, 295, 304, 307, 308, 312, 316, 316, 340, 347, 360, 362, 373, 378, 379, 399], "ζ = 1/2": [52, 56, 58, 68, 70, 70, 77, 82, 84, 88, 99, 104, 108, 109, 110, 117, 119, 128, 154, 162, 170, 174, 178, 179, 247, 253, 266, 267, 271, 276, 278, 289, 293, 294, 303, 305, 307, 310, 310, 314, 343, 344, 360, 362, 373, 379, 382, 400]}, "(0, 0, ζ)": {"ζ = 0": [0, 0, 0, 63, 70, 74, 81, 87, 87, 91, 93, 101, 103, 113, 113, 114, 119, 144, 153, 163, 166, 171, 175, 183, 245, 250, 270, 271, 273, 276, 281, 288, 291, 296, 306, 308, 309, 310, 315, 322, 339, 348, 359, 362, 373, 376, 385, 393], "ζ = 1/4*": [33, 34, 63, 71, 73, 78, 80, 81, 85, 88, 94, 95, 103, 106, 108, 111, 113, 149, 159, 169, 169, 174, 174, 178, 246, 249, 270, 270, 274, 278, 282, 286, 293, 297, 305, 308, 309, 310, 313, 317, 343, 344, 360, 361, 375, 377, 385, 388], "ζ = 1/2": [55, 55, 60, 60, 78, 78, 83, 83, 83, 83, 96, 96, 102, 102, 108, 108, 138, 138, 168, 168, 171, 171, 176, 176, 248, 248, 271, 271, 276, 276, 284, 284, 299, 299, 305, 305, 309, 309, 310, 310, 345, 345, 360, 360, 377, 377, 384, 384]}}, "density_of_states": {"bin_width_cm-1": 25, "percent_of_modes": [0, 1, 6, 16, 11, 3, 9, 3, 0, 1, 9, 13, 11, 4, 5, 7, 0]}, "mean_frequency_cm-1": 213, "mean_frequency_by_element_cm-1": {"Cu": 121, "Zn": 144, "Ge": 204, "S": 278}, "debye_temperature_of_the_mean_frequency_K": 408, "widest_gap_cm-1": 62, "branch_groups": [{"branches": 24, "range_cm-1": [0, 183], "kinetic_energy_percent": {"Cu": 45, "Zn": 21, "Ge": 17, "S": 17}}, {"branches": 16, "range_cm-1": [245, 322], "kinetic_energy_percent": {"S": 86}}, {"branches": 2, "range_cm-1": [336, 349], "kinetic_energy_percent": {"S": 97}}, {"branches": 6, "range_cm-1": [359, 400], "kinetic_energy_percent": {"S": 73, "Ge": 27}}], "zero_point_energy_meV_per_atom": 39.5, "vibrational_free_energy_meV_per_atom": {"50 K": 39, "100 K": 36, "200 K": 20, "298 K": -7, "600 K": -128, "1000 K": -348}, "vibrational_entropy_J_per_K_mol_atoms": {"50 K": 3.1, "100 K": 9.6, "200 K": 21.2, "298 K": 29.7, "600 K": 46.2, "1000 K": 58.7}, "isochoric_heat_capacity_J_per_K_mol_atoms": {"50 K": 6.2, "100 K": 13.0, "200 K": 20.0, "298 K": 22.5, "600 K": 24.3, "1000 K": 24.7}, "isochoric_specific_heat_at_298_K_J_per_g_K": 0.457, "mean_on_site_force_constant_N_per_m": {"Cu": 69, "Zn": 102, "Ge": 235, "S": 160}, "rms_displacement_along_one_axis_at_298_K_Å": {"Cu": 0.116, "Zn": 0.104, "Ge": 0.083, "S": 0.089}, "rms_displacement_along_one_axis_at_0_K_Å": {"Cu": 0.052, "Zn": 0.048, "Ge": 0.04, "S": 0.049}, "rms_displacement_by_axis_at_298_K_Å": {"Cu": {"a": 0.119, "b": 0.117, "c": 0.111}, "Zn": {"a": 0.105, "b": 0.105, "c": 0.102}, "Ge": {"a": 0.084, "b": 0.084, "c": 0.081}, "S": {"a": 0.091, "b": 0.089, "c": 0.087}}}, "measured": ["Measured on Cu2ZnGeS4 (I-42m): Debye temperature 340 K (polycrystal, from elastic constants, from ultrasonic pulse-echo speeds of sound)."], "structure": {"cell": {"a": 7.414, "b": 6.482, "c": 6.17}, "sites": [["Cu", "4b", 0.2492, 0.17, 0], ["Zn", "2a", 0, 0.3437, 0.4924], ["Ge", "2a", 0, 0.6672, 0.9924], ["S", "2a", 0, 0.341, 0.8723], ["S", "2a", 0, 0.678, 0.3571], ["S", "4b", 0.2441, 0.8379, 0.8686]], "relaxed_in": "r²SCAN", "starting_structure": "a calculated one from the Materials Project"}, "ground_state": {"method": "r²SCAN", "program": "dft", "energy_above_hull_meV_per_atom": 6, "magnetic_order": "none"}, "notes_on_the_results": {"notes": ["The zone's boundary is listed only where a wave doubles the cell. The softest mode there has 34% of its kinetic energy on Cu, 27% on S, 21% on Zn and 19% on Ge, and moves the atoms mostly along a.", "The remaining notes are on the crystal's structure and ground state.", "The crystal lies 6 meV per atom above another structure of this formula, one from our own calculations in space group I-4."]}, "run_times": {"this_property": ["r²SCAN single point, 119 runs: from 25 s (16 atoms, 256 k-points) to 2.0 min (32 atoms, 128 k-points) on 16 vCPUs (AMD EPYC), summing to 2.4 h.", "r²SCAN DFPT permittivity and Born charges with their ground state (16 atoms, 96 k-points, 294-point k-mesh for the density and further k-points of its own for the field's response): 2.2 min on 16 vCPUs (AMD EPYC).", "phonopy, phonon spectrum and thermal properties from given force constants (16 atoms): 4 s on 4 vCPUs (Intel Xeon).", "phonopy, phonon density of states from given force constants (16 atoms): 2 s on 4 vCPUs (Intel Xeon).", "phonopy, phonon dispersion from given force constants (16 atoms): 1 s on 4 vCPUs (Intel Xeon).", "Together these used 39 vCPU-hours."]}}